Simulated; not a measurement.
{"formula": "HfCo5", "space_group": "P6/mmm", "property": "Bader charges", "method": {"name": "r²SCAN, with Bader's analysis of the density", "program": "our DFT code", "known_error": "In our tests on over 100 crystals, our DFT code's and VASP's mean charges of an element differed by 0.01 e in the median, and by about 0.3 e at most, in perchlorates, where our DFT code's match a calculation with all the electrons."}, "notes": ["Sites are numbered by element in the order of the structure's list, and are given only where an element's atoms differ by 0.05 e or more.", "A Bader charge is not an oxidation state: in a salt it's usually smaller, and in an alloy it also counts how the atoms share the space.", "Our own script averages the atoms' charges, and gives any maximum of the density on a bond between two like atoms of a non-metal or metalloid to those atoms.", "Electrons between the atoms, as in an electride, count as an atom's unless the density has a maximum there.", "The values leave out spin–orbit coupling.", "The remaining notes are on the crystal's structure and ground state.", "r²SCAN puts the magnetic metals Cr, Fe and Co too low in energy beside many of their compounds, so one that has been made can seem unstable, most of all where that element is among its competing phases.", "r²SCAN can give a metal moments that are too large, or that the real one lacks, and can choose the wrong order."], "caution": "The crystal's structure or ground state is in some doubt; see the notes after the results.", "structure": {"cell": {"a": 4.728, "c": 3.953}, "sites": [["Hf", "1a", 0, 0, 0], ["Co", "2c", "1/3", "2/3", 0], ["Co", "3g", 0.5, 0, 0.5]], "relaxed_in": "r²SCAN", "starting_structure": "a calculated one from the Alexandria database"}, "values": {"mean_charges_e": {"Hf": 1.68, "Co": -0.34}, "charges_of_unlike_sites_e": {"Co1": -0.44, "Co2": -0.27}, "mean_basin_volumes_Å3": {"Hf": 13.8, "Co": 12.5}}, "ground_state": {"method": "r²SCAN", "program": "our DFT code", "energy_above_hull_meV_per_atom": 90, "magnetic_order": "ferromagnetic"}, "notes_on_the_results": {"notes": ["The remaining notes are on the crystal's structure and ground state.", "Another structure of this formula, one built by analogy in space group F-43m, lies 44 meV per atom below the crystal."]}, "run_times": {"this_property": ["Our DFT code, r²SCAN single point with Bader charges (6 atoms, 1,573 k-points, spin-polarised): 1.7 min on 4 vCPUs (Intel Xeon)."]}}